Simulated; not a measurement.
{"formula": "Ba2InN", "space_group": "Cmcm", "property": "electric field gradients and quadrupole couplings", "method": {"name": "r²SCAN+rVV10", "program": "dft", "known_error": "In our tests on 74 crystals, 83 quadrupole couplings of various elements lay typically 10% from the measured ones, and within 25% four times in five, though small ones can be far off."}, "notes": ["The gradients are for atoms at rest. Vzz is the tensor's principal value of largest size. A coupling is the size of eQVzz/h, for the isotope's tabulated quadrupole moment Q (Stone, IAEA, INDC(NDS)-0833, 2021). A site's number counts its element's sites in the structure's order.", "Spin–orbit coupling is left out, which can move the gradients at and beside In. In our tests it moved some heavy elements' by next to nothing, and Bi's in Bi₂Se₃ by over half."], "caution": "Some of these results are doubtful; see the notes after them.", "structure": {"cell": {"a": 3.784, "b": 22.007, "c": 5.667}, "sites": [["Ba", "4c", 0, 0.1141, 0.25], ["Ba", "4c", 0, 0.285, 0.25], ["In", "4c", 0, 0.465, 0.25], ["N", "4c", 0, 0.6987, 0.25]], "relaxed_in": "r²SCAN+rVV10", "starting_structure": "a calculated one from the Alexandria database"}, "values": {"sites": {"Ba1": {"Vzz_1e21_V_per_m2": 12.4, "asymmetry": 0.61, "isotope": "137Ba", "quadrupole_coupling_size_MHz": 70.7, "highest_NQR_line_MHz": 37.5}, "Ba2": {"Vzz_1e21_V_per_m2": -19.0, "asymmetry": 0.88, "isotope": "137Ba", "quadrupole_coupling_size_MHz": 108, "highest_NQR_line_MHz": 60.7}, "In": {"Vzz_1e21_V_per_m2": 10.9, "asymmetry": 0.4, "Vzz_axis": "along a", "isotope": "115In", "quadrupole_coupling_size_MHz": 204, "highest_NQR_line_MHz": 33.5}, "N": {"Vzz_1e21_V_per_m2": 0.44, "asymmetry": 0.87, "isotope": "14N", "quadrupole_coupling_size_MHz": 0.218, "highest_NQR_line_MHz": 0.21}}}, "ground_state": {"method": "r²SCAN+rVV10", "program": "dft", "energy_above_hull_meV_per_atom": 82, "magnetic_order": "none"}, "notes_on_the_results": {"notes": ["By Löwdin's projections, In's p orbital along the axis of Vzz holds 0.55 electrons, and the two across it 0.69 each on average. These counts move charge from anions to cations, so they compare only between sites with like neighbours, and to about 0.03 electron. In our tests an imbalance of under 0.2 electron followed the gradient poorly.", "At Ba1, Ba2 and N, a coarser mesh of k-points may change the gradient by up to a quarter, or by 0.04 × 10²¹ V/m² where it is small.", "Where the asymmetry is near 1, Vzz's sign and axis say little."]}, "run_times": {"this_property": ["r²SCAN+rVV10 single point with electric field gradients, 2 runs (8 atoms): 18 s (960 k-points) and 19 s (1,800 k-points) on 16 vCPUs (AMD EPYC).", "r²SCAN+rVV10 single point (8 atoms, 450 k-points): 14 s on 16 vCPUs (AMD EPYC).", "Together these used 14 vCPU-minutes."]}}